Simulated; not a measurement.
{"property": "adsorption energy", "adsorbate": "H2O", "adsorbate_name": "water", "adsorbate_formula": "H2O", "surface": "α-quartz SiO₂(10-10) with 7.6 vicinal silanols per nm²", "series": ["Adsorption of the hydrides of C, N, O and F on α-quartz SiO₂(10-10) with 7.6 vicinal silanols per nm², changing the element", "Adsorption of water and the alcohols, ROH, on α-quartz SiO₂(10-10) with 7.6 vicinal silanols per nm², changing the group R", "Adsorption of OHx on α-quartz SiO₂(10-10) with 7.6 vicinal silanols per nm², changing the number of H", "Adsorption of oxidants on α-quartz SiO₂(10-10) with 7.6 vicinal silanols per nm², changing the oxidant", "Adsorption of H2O on hydroxylated SiO₂, changing its form and face"], "definition": "The energy of the slab with one adsorbate, less those of the relaxed clean slab and the free adsorbate, so that a negative one means binding. It has no zero-point, thermal or spin–orbit term.", "method": "Plane-wave PAW DFT, with a dipole correction and Gaussian smearing of 0.01 eV, extrapolated to none. r²SCAN+rVV10 relaxed the slabs at a cutoff of 570 eV with the Γ point. rev-vdW-DF2, RPBE-D3, HSE06-D3 and ωB97M-V are self-consistent single points on those structures, at 510 eV (570 for ωB97M-V). D3 is the dftd3 library's, with zero damping for RPBE and Becke–Johnson damping for HSE06. The free adsorbate is in a box, at Γ. The DFT code's cutoffs are the middle of a smooth edge, and its single points have its search for lower electronic states. The slab's runs have no spin, and that with the adsorbate was tested for a magnetic state.", "slab": "The slab was cut from the bulk crystal, with six planes of Si. Its lowest layers are held at the bulk's places, and their cut bonds are capped with OH. Its top was annealed with the learned potential PET-MAD-S 1.6, and r²SCAN+rVV10 then chose among several forms. Its cell has 30 Si, 70 O and 20 H, and one adsorbate on one side, which is 0.76 per nm².", "search": "The learned potential PET-MAD with D3 proposed poses from 80 starts and 24 further moves. DFT took a few steps in 10 trials, and went on to relax 4. The search was for the whole molecule, and didn't look for its reactions, whose products may lie much lower. Starts were put in contact, so a barrier may lie between the gas and a structure here.", "known_errors": "Against 14 measured energies of small molecules on hydroxylated silica, r²SCAN+rVV10 failed our check. It missed them by 0.51 eV on average (95% of their mean), mostly binding too strongly, and changes between like cases by 0.30 eV (326%). The other methods' errors in the energies were 83% in rev-vdW-DF2, 78% in RPBE-D3, 101% in HSE06-D3 and 93% in ωB97M-V. All but one of those cases set a powder against the best site of a small patch of glass, which has deep hollows and strained Si. They leave out additions across a Si–O bond, by a rule made after the first results. On quartz, the one crystal, r²SCAN+rVV10's error was 5%. In 76 adsorptions of molecules on silicon and, less often, its oxide and nitride, mostly weak ones, the mean differences from our values corrected to CCSD(T) were 8% (0.05 eV) for r²SCAN+rVV10, 10% for rev-vdW-DF2, 12% for ωB97M-V, 15% for RPBE-D3 and 17% for HSE06-D3. In 70 random cases, two searches that were at least as thorough as this one differed by over 0.05 eV in five (by up to 1.2 eV, or about 50%), and in a sixth only one of them found a minimum with the molecule whole. So a lower structure is missed in a few per cent or more. In 25 cases, 1.3 to 2 times the area moved the energy by 0.02 eV on average (1%), and 0.19 at most. In 27 cases on nine crystalline faces, a slab half as thick again moved it by 0.01 eV on average (1%) and 0.08 at most, but on rutile TiO₂(110) the thickness moved it by up to 0.3 eV (12%).", "adsorption_energy_eV": {"r²SCAN+rVV10": -0.65, "rev-vdW-DF2": -0.6, "RPBE-D3": -0.5, "HSE06-D3": -0.62, "ωB97M-V": -0.56}, "agreement": "The 5 functionals agree on the sign. They span 0.15 eV, or 23% of r²SCAN+rVV10's value.", "log10_of_the_desorption_rate_per_s": {"about": "Only an estimate, which takes the binding energy for the barrier. Its prefactor of 1e15 per second is assumed, and could be off by two or three powers of ten. Each 0.1 eV of error in the energy is about another, and r²SCAN+rVV10 mostly binds too strongly, so the true rate is probably higher, and may lie outside the range. A reaction may come first.", "150 °C": {"r²SCAN+rVV10": 7, "range_over_the_functionals": [7, 9]}, "300 °C": {"r²SCAN+rVV10": 9, "range_over_the_functionals": [9, 11]}}, "in_r²SCAN+rVV10": {"geometry": {"about": "A bond here is a distance within 0.4 Å of the sum of two covalent radii, or 0.3 Å with H.", "binding": "No atom of it is within bonding distance of the surface. It donates 1 hydrogen bond and accepts 1 hydrogen bond.", "hydrogen_bonds_ang": [{"surface O–H···O": 1.57}, {"adsorbate O–H···O": 1.8}], "height_of_its_lowest_O_over_the_outermost_O_ang": 1.69, "its_most_changed_bonds_free_and_adsorbed_ang": {"O–H": [[0.96, 0.978], [0.96, 0.962]]}, "largest_move_in_the_slab_but_for_H_ang": {"O": 0.36}, "shortest_distance_to_its_periodic_images_ang": 10.31}, "parts_of_the_energy_eV": {"straining_the_slab": 0.21, "straining_the_adsorbate": 0.01, "joining_the_two_in_those_shapes": -0.87}, "rVV10's_term_within_the_whole_eV": -0.09, "bader_charges_e": {"net_on_the_adsorbate's_atoms": 0.03, "at_its_closest_bonds_before_and_after": {"surface H (which had bonds to 1 O)": [0.64, 0.67], "adsorbate O (which had bonds to 2 H)": [-1.14, -1.19], "adsorbate H (which had bonds to 1 O)": [0.57, 0.64], "surface O (which had bonds to 1 H and 1 Si)": [-1.49, -1.49]}}, "dipole_of_the_free_adsorbate_debye": 1.84, "shift_of_the_vacuum_level_on_adsorption_eV": -0.11, "vibrations": {"about": "Harmonic and unscaled. The slab is fixed. Modes against the surface are rough, and those under 100 cm⁻¹ aren't listed.", "free_per_cm": [3914, 3808, 1639], "adsorbed_per_cm": [3843, 3495, 1653, 730, 500, 359, 234, 179], "change_of_zero_point_energy_on_adsorption_eV": 0.11}, "structure": {"about": "In Å, from the slab's nearest atom, with z along the outward normal.", "cell_ang": [[11.121, 0.0, 0.0], [0.937, 11.766, 0.0], [0.0, 0.0, 26.0]], "adsorbate": ["O -1.02 0.42 1.12", "H -1.85 0.09 0.71", "H -1.15 1.37 1.26"], "nearest_atoms_of_the_slab": ["H 0.00 0.00 0.00", "O -3.11 -0.46 -0.44", "H -3.52 0.43 -0.55", "O 0.57 -0.37 -0.75", "Si -2.94 -1.34 -1.79", "O -3.93 2.05 -0.77", "O -1.92 -2.54 -1.45", "O -0.12 4.24 -0.40", "O 0.79 2.15 -1.53", "H 1.19 -1.87 -0.44", "O -1.70 2.70 -2.02", "Si 1.02 0.60 -1.95", "Si -0.24 3.36 -1.75", "O -2.36 -0.42 -2.98", "H -4.85 2.19 -0.51"]}}, "orbital_levels_from_the_vacuum_eV": {"about": "A thin slab's edges differ from a thick crystal's, and may be those of either face. An empty level within 1.2 eV of the vacuum is left out.", "r²SCAN+rVV10": {"clean_slab_over_the_whole_zone": {"highest_filled": -8.49, "lowest_empty": -2.05}, "free_adsorbate": {"highest_filled": -7.59}, "with_the_adsorbate_on_the_mesh": {"highest_filled": -8.33, "lowest_empty": -1.95, "shares_of_those_on_the_adsorbate": [0.06, 0.01]}}, "HSE06": {"clean_slab_over_the_whole_zone": {"highest_filled": -9.4, "lowest_empty": -1.85}, "free_adsorbate": {"highest_filled": -8.68}, "with_the_adsorbate_on_the_mesh": {"highest_filled": -9.24, "lowest_empty": -1.75, "shares_of_those_on_the_adsorbate": [0.03, 0.01]}}}, "runs_below": "They are those on the slab with its adsorbate, and any that ran out of memory. The references' had like inputs, and are left out with their warnings. The first steps were stopped after six on purpose, which the DFT code can call a failure.", "run_times": ["search for poses with the learned potential PET-MAD-S 1.6.0 and D3 (123 atoms): 1,031 s on 16 vCPUs (Intel Xeon).", "r²SCAN+rVV10 first steps from several poses in the DFT code, 3 runs (123 atoms): 90 to 291 s each on 8 vCPUs (AMD EPYC, Intel Xeon).", "r²SCAN+rVV10 relaxation, 4 runs (123 atoms): 27 to 280 s each on 8 vCPUs (AMD EPYC, Intel Xeon).", "r²SCAN+rVV10 forces at displaced structures, for vibrations, in the DFT code (123 atoms): 275 s on 8 vCPUs (AMD EPYC).", "r²SCAN+rVV10 single point, 2 runs (123 atoms): 60 to 144 s each on 8 vCPUs (AMD EPYC).", "rev-vdW-DF2 and RPBE single points (123 atoms): 38 s on 8 vCPUs (Intel Xeon).", "HSE06 single point (123 atoms): 230 s on 8 vCPUs (AMD EPYC).", "ωB97M-V single point (123 atoms): 1,046 s on 8 vCPUs (Intel Xeon)."]}